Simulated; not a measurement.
{"formula": "BaSrNi3", "space_group": "P3m1", "property": "magnetic ground state among collinear orders", "method": {"name": "r²SCAN+rVV10", "program": "dft", "known_error": "On metals of V to Ni other than oxides and halides in our tests, it told rightly whether a magnet has a net moment or is an antiferromagnet in 82 of 96, made strong magnets' net moments 14% too large on average, and gave moments to 13 of 22 that have no magnetic order. Its competing phases and elements may have used any of our builds. Put on one zero, their energies agreed within 0.13 meV per atom in nine of ten, but about one magnetic run in fifty ended in another state."}, "notes": ["The moments are spins alone, and a site's is that within a sphere whose radius is about 0.4 of its atom's shortest bond.", "A label such as Ni1 counts that element's sites, in the structure's order.", "Moments that are too large can reverse the polarisation's sign, as they do in iron.", "In our tests, without rVV10, r²SCAN made most magnetic metals' net moments too large, a few by over half. A weak moment can be several times too large, and even a large one may not be real."], "caution": "Some of these results are doubtful; see the notes after them.", "structure": {"cell": {"a": 4.097, "c": 8.905}, "sites": [["Ba", "1a", 0, 0, 0], ["Sr", "1b", "1/3", "2/3", 0.4537], ["Ni", "1a", 0, 0, 0.6895], ["Ni", "1b", "1/3", "2/3", 0.7598], ["Ni", "1c", "2/3", "1/3", 0.7192]], "relaxed_in": "r²SCAN+rVV10", "starting_structure": "a calculated one from the Open Quantum Materials Database"}, "values": {"magnetic_order": "ferromagnetic", "kind_of_order_is_decided_in_this_method": false, "net_moment_μB_per_formula_unit": 0.49, "magnetisation_T": 0.044, "site_moments_μB": {"Ni1": 0.23, "Ni2": 0.2, "Ni3": 0.38}, "spin_polarisation_at_fermi_level_percent": -39, "list_of_orders": [{"order": "parallel spins", "energy_meV_per_magnetic_atom": 0}, {"order": "spins opposed in all of the Ni1–Ni2 pairs at 8.61 Å", "energy_meV_per_magnetic_atom": 0.2}, {"order": "no moments", "energy_meV_per_magnetic_atom": 3.1}]}, "ground_state": {"method": "r²SCAN+rVV10", "program": "dft", "energy_above_hull_meV_per_atom": 5}, "notes_on_the_results": {"notes": ["By their coarse meshes of k-points, the list's energies can be several meV off.", "The polarisation is averaged over about 0.1 eV, and is negative since it favours the minority spin.", "The magnetic order is undecided, since the lowest states are too close to rank with confidence. One of them has opposed spins and no net moment, and the values are for another. DFT often gives a metal weak moments that the real one lacks, so this one's may not be real.", "This is the lowest state found from 17 collinear starts. The list's distances and energies, per Ni, are from rougher runs with fewer k-points, on the structure relaxed from parallel spins. With the full k-points, and relaxed only where that promised a gain, the best other state lies 0.4 meV per Ni higher."]}}